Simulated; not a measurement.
{"formula": "Mg4CdTe5", "space_group": "P3m1", "property": "electric field gradients and quadrupole couplings", "method": {"name": "r²SCAN+rVV10", "program": "dft", "known_error": "In our tests on 74 crystals, 83 quadrupole couplings of various elements lay typically 10% from the measured ones, and within 25% four times in five, though small ones can be far off."}, "notes": ["The gradients are for atoms at rest. Vzz is the tensor's principal value of largest size. A coupling is the size of eQVzz/h, for the isotope's tabulated quadrupole moment Q (Stone, IAEA, INDC(NDS)-0833, 2021). A site's number counts its element's sites in the structure's order.", "Spin–orbit coupling is left out, which can move the gradients at and beside Te. In our tests it moved some heavy elements' by next to nothing, and Bi's in Bi₂Se₃ by over half.", "The remaining notes are on the crystal's structure and ground state.", "The gap in r²SCAN+rVV10 is typically 20 to 30% too narrow, by our tests.", "With spin–orbit coupling a gap in r²SCAN+rVV10 is usually too narrow, so it needn't be nearer the real one than the gap without."], "caution": "The crystal's structure or ground state is in some doubt; see the notes after the results.", "structure": {"cell": {"a": 4.57, "c": 37.234}, "sites": [["Mg", "1a", 0, 0, 0], ["Mg", "1a", 0, 0, 0.199], ["Mg", "1a", 0, 0, 0.3981], ["Mg", "1a", 0, 0, 0.5997], ["Mg", "1a", 0, 0, 0.8012], ["Mg", "1b", "1/3", "2/3", 0.0995], ["Mg", "1b", "1/3", "2/3", 0.2986], ["Mg", "1b", "1/3", "2/3", 0.9005], ["Cd", "1b", "1/3", "2/3", 0.498], ["Cd", "1b", "1/3", "2/3", 0.6995], ["Te", "1a", 0, 0, 0.124], ["Te", "1a", 0, 0, 0.323], ["Te", "1a", 0, 0, 0.5247], ["Te", "1a", 0, 0, 0.7261], ["Te", "1a", 0, 0, 0.925], ["Te", "1b", "1/3", "2/3", 0.0245], ["Te", "1b", "1/3", "2/3", 0.2235], ["Te", "1b", "1/3", "2/3", 0.4221], ["Te", "1b", "1/3", "2/3", 0.6236], ["Te", "1b", "1/3", "2/3", 0.8254]], "relaxed_in": "r²SCAN+rVV10", "starting_structure": "a calculated one from the Alexandria database"}, "values": {"sites": {"Mg1": {"Vzz_1e21_V_per_m2": 0.035, "asymmetry": 0.0, "Vzz_axis": "along c (towards a neighbouring Te)", "isotope": "25Mg", "quadrupole_coupling_size_MHz": 0.17, "highest_NQR_line_MHz": 0.051}, "Mg2": {"Vzz_1e21_V_per_m2": 0.038, "asymmetry": 0.0, "Vzz_axis": "along c (towards a neighbouring Te)", "isotope": "25Mg", "quadrupole_coupling_size_MHz": 0.183, "highest_NQR_line_MHz": 0.055}, "Mg3": {"Vzz_1e21_V_per_m2": 0.1, "asymmetry": 0.0, "Vzz_axis": "along c (towards a neighbouring Te)", "isotope": "25Mg", "quadrupole_coupling_size_MHz": 0.479, "highest_NQR_line_MHz": 0.144}, "Mg4": {"Vzz_1e21_V_per_m2": 0.125, "asymmetry": 0.0, "Vzz_axis": "along c (towards a neighbouring Te)", "isotope": "25Mg", "quadrupole_coupling_size_MHz": 0.6, "highest_NQR_line_MHz": 0.18}, "Mg5": {"Vzz_1e21_V_per_m2": 0.064, "asymmetry": 0.0, "Vzz_axis": "along c (towards a neighbouring Te)", "isotope": "25Mg", "quadrupole_coupling_size_MHz": 0.307, "highest_NQR_line_MHz": 0.092}, "Mg6": {"Vzz_1e21_V_per_m2": 0.037, "asymmetry": 0.0, "Vzz_axis": "along c (towards a neighbouring Te)", "isotope": "25Mg", "quadrupole_coupling_size_MHz": 0.179, "highest_NQR_line_MHz": 0.054}, "Mg7": {"Vzz_1e21_V_per_m2": 0.039, "asymmetry": 0.0, "Vzz_axis": "along c (towards a neighbouring Te)", "isotope": "25Mg", "quadrupole_coupling_size_MHz": 0.186, "highest_NQR_line_MHz": 0.056}, "Mg8": {"Vzz_1e21_V_per_m2": 0.029, "asymmetry": 0.0, "Vzz_axis": "along c (towards a neighbouring Te)", "isotope": "25Mg", "quadrupole_coupling_size_MHz": 0.137, "highest_NQR_line_MHz": 0.041}, "Cd1": {"Vzz_1e21_V_per_m2": -0.017, "asymmetry": 0.0}, "Cd2": {"Vzz_1e21_V_per_m2": -0.045, "asymmetry": 0.0}, "Te1": {"Vzz_1e21_V_per_m2": -0.117, "asymmetry": 0.0}, "Te2": {"Vzz_1e21_V_per_m2": -0.11, "asymmetry": 0.0}, "Te3": {"Vzz_1e21_V_per_m2": -7.52, "asymmetry": 0.0}, "Te4": {"Vzz_1e21_V_per_m2": -7.52, "asymmetry": 0.0}, "Te5": {"Vzz_1e21_V_per_m2": -0.094, "asymmetry": 0.0}, "Te6": {"Vzz_1e21_V_per_m2": -0.113, "asymmetry": 0.0}, "Te7": {"Vzz_1e21_V_per_m2": -0.115, "asymmetry": 0.0}, "Te8": {"Vzz_1e21_V_per_m2": 9.69, "asymmetry": 0.0}, "Te9": {"Vzz_1e21_V_per_m2": 9.7, "asymmetry": 0.0}, "Te10": {"Vzz_1e21_V_per_m2": -0.165, "asymmetry": 0.0}}}, "ground_state": {"method": "r²SCAN+rVV10", "program": "dft", "energy_above_hull_meV_per_atom": 1, "magnetic_order": "none"}, "notes_on_the_results": {"notes": ["The remaining notes are on the crystal's structure and ground state.", "The ground state's band edges weren't searched for again with spin–orbit coupling, so its gap with that may be too wide."]}, "run_times": {"this_property": ["r²SCAN+rVV10 single point with electric field gradients (20 atoms, 64 k-points): 19 s on 16 vCPUs (AMD EPYC)."]}}